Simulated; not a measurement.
{"formula": "Mg3In2Sn4", "space_group": "C2/m", "property": "Mössbauer parameters", "of": {"nucleus": "119Sn"}, "method": {"name": "r²SCAN", "program": "dft", "known_error": "In our tests its isomer shifts missed 27 measured ones by 0.12 mm/s on average, and its splittings were typically a quarter off, and too large for tin(II)."}, "notes": ["The parameters are for atoms at rest. Velocities are for the γ ray of 23.87 keV. The splitting has the sign of eQVzz, for the excited level's tabulated quadrupole moment Q of −132 mb (Stone, IAEA, INDC(NDS)-0833, 2021). A site's number counts its element's sites in the structure's order.", "The isomer shift is against CaSnO₃ or SnO₂, from the density at the nucleus by a straight line that is fitted to the measured shifts of 27 sites. How well it ranks similar crystals hasn't been tested.", "Spin–orbit coupling is left out, which can move the gradients at and beside In and Sn. In our tests it moved some heavy elements' by next to nothing, and Bi's in Bi₂Se₃ by over half.", "Where the asymmetry is near 1, the signs and Vzz's axis say little.", "The remaining notes are on the crystal's structure and ground state.", "r²SCAN puts grey tin, the reference for Sn, about 0.1 eV per atom too far below white tin, the metal (against the real difference in Mehl et al., arXiv:2010.07168). So a metal's formation energy can be about 0.1 eV too high for each Sn atom, as our fit to measured intermetallics also finds, with a wide scatter. That changes its energy above the hull only where elemental Sn is a competing phase."], "values": {"sites": {"Sn1": {"isomer_shift_mm_per_s": 2.53, "quadrupole_splitting_mm_per_s": -0.48, "Vzz_1e21_V_per_m2": 5.6, "asymmetry": 0.47, "Vzz_axis": "along c (along its bonds to Mg and Sn)"}, "Sn2": {"isomer_shift_mm_per_s": 2.69, "quadrupole_splitting_mm_per_s": -0.52, "Vzz_1e21_V_per_m2": 5.49, "asymmetry": 0.94, "Vzz_axis": "at 90° to its shortest bond (to Mg)"}}, "mean_isomer_shift_mm_per_s": 2.61}, "structure": {"cell": {"a": 10.338, "b": 4.46, "c": 10.097, "beta": 107.65}, "sites": [["Mg", "2a", 0, 0, 0], ["Mg", "4i", 0.3371, 0, 0.4349], ["In", "4i", 0.3295, 0, 0.7718], ["Sn", "4i", 0.0205, 0, 0.3508], ["Sn", "4i", 0.3351, 0, 0.1069]], "relaxed_in": "r²SCAN", "starting_structure": "a calculated one from the Alexandria database"}, "ground_state": {"method": "r²SCAN", "program": "dft", "energy_above_hull_meV_per_atom": 132, "magnetic_order": "none"}, "notes_on_the_results": {"notes": ["By Löwdin's projections, Sn1's valence shell holds 1.65 s and 3.03 p electrons, of which the p orbital along the axis of Vzz holds 0.93 electrons, and the two across it 1.05 each on average; Sn2's valence shell holds 1.65 s and 2.70 p electrons, of which the p orbital along the axis of Vzz holds 0.83 electrons, and the two across it 0.94 each on average. These counts move charge from anions to cations, so they compare only between sites with like neighbours, and to about 0.03 electron. In our tests an imbalance of under 0.2 electron followed the gradient poorly. In a few test crystals an s electron was worth about +3.6 mm/s of shift, and a p electron −0.4."]}, "run_times": {"this_property": ["r²SCAN single point with electric field gradients, 2 runs (9 atoms): 18 s (960 k-points) and 31 s (1,920 k-points) on 16 vCPUs.", "r²SCAN single point (9 atoms, 480 k-points): 42 s on 16 vCPUs (AMD EPYC).", "Together these used 24 vCPU-minutes."]}}